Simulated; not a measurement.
{"formula": "Sr4PdO6", "space_group": "R-3c", "property": "Seebeck coefficient against doping and temperature", "of": {"carriers": "holes"}, "method": {"name": "Boltzmann equation at a constant relaxation time, on r²SCAN's bands with spin–orbit coupling", "program": "The DFT code and BoltzTraP2 26.3.1"}, "notes": ["BoltzTraP2 interpolated the bands from 80 k-points that symmetry leaves distinct, and misses further points near the edges by about 1 meV.", "Each mass is that of one parabolic band with as many holes and the same conductivity or Seebeck coefficient.", "The values without an axis are for grains of all orientations side by side.", "While one sign of carrier conducts, the coefficient depends on how the relaxation time changes with energy, and not on its length. The second set of values has scattering in proportion to the density of states, which in doped crystals missed measurements by more, nearly always falling short, and sometimes had the wrong sign.", "Doping only moves the Fermi level in the static crystal's bands, which is crude at 10²¹ per cm³. Phonon drag and polarons are left out, and whether the crystal can be so doped or so heated isn't calculated.", "The remaining notes are on the crystal's structure and ground state.", "In our tests on compounds of Rh, Ir, Pd, Pt or Au with oxygen or a halogen, the gap in r²SCAN was typically 30 to 50% narrower than HSE06's, which may itself be too wide."], "caution": "Some of these results are doubtful; see the notes after them.", "values": {"net_doping_per_cm3": [1e+18, 1e+19, 1e+20, 1e+21], "seebeck_coefficient_microvolt_per_K": {"300 K": [590, 394, 214, 101], "600 K": [731, 533, 338, 164], "900 K": [796, 598, 401, 212]}, "seebeck_coefficient_with_scattering_by_density_of_states_microvolt_per_K": {"300 K": [510, 313, 128, -20], "600 K": [629, 431, 236, 58], "900 K": [701, 503, 305, 117]}, "seebeck_coefficient_by_axis_microvolt_per_K": {"a": {"300 K": [588, 391, 210, 93], "600 K": [727, 529, 335, 162], "900 K": [799, 601, 404, 217]}, "c": {"300 K": [595, 398, 220, 112], "600 K": [736, 538, 343, 166], "900 K": [792, 594, 396, 205]}}, "conductivity_over_relaxation_time_1e18_per_ohm_m_s": {"300 K": [0.013, 0.13, 1.2, 7.8], "600 K": [0.0069, 0.068, 0.66, 5.1], "900 K": [0.0044, 0.044, 0.43, 3.8]}, "conductivity_over_relaxation_time_by_axis_1e18_per_ohm_m_s": {"a": {"300 K": [0.012, 0.12, 1.1, 6.6], "600 K": [0.0059, 0.058, 0.56, 4.3], "900 K": [0.0037, 0.037, 0.37, 3.2]}, "c": {"300 K": [0.016, 0.16, 1.5, 10], "600 K": [0.0088, 0.088, 0.85, 6.8], "900 K": [0.0057, 0.057, 0.56, 4.9]}}, "fermi_level_below_the_valence_band_top_eV": {"300 K": [-0.11, -0.05, 0.02, 0.11], "600 K": [-0.31, -0.19, -0.07, 0.06], "900 K": [-0.54, -0.37, -0.19, 0.0]}, "conductivity_mass_in_electron_masses": {"300 K": [2.1, 2.1, 2.3, 3.6], "600 K": [4.1, 4.1, 4.3, 5.5], "900 K": [6.4, 6.4, 6.6, 7.5]}, "seebeck_mass_in_electron_masses": {"300 K": [2.1, 2.1, 2.3, 3.7], "600 K": [3.1, 3.1, 3.2, 3.5], "900 K": [3.5, 3.5, 3.5, 3.5]}, "highest_power_factor_over_relaxation_time_1e10_W_per_m_K2_s": {"300 K": 8.2, "600 K": 14, "900 K": 17}, "doping_at_that_power_factor_per_cm3": {"300 K": 7e+20, "600 K": 9e+20, "900 K": 1e+21}, "seebeck_coefficient_at_that_power_factor_microvolt_per_K": {"300 K": 114, "600 K": 174, "900 K": 212}, "gap_of_these_bands_eV": 2.01}, "structure": {"cell": {"a": 9.724, "c": 11.901}, "sites": [["Sr", "6a", 0, 0, 0.25], ["Sr", "18e", 0.3696, 0, 0.25], ["Pd", "6b", 0, 0, 0], ["O", "36f", 0.0271, 0.1848, 0.4004]], "relaxed_in": "r²SCAN", "starting_structure": "a calculated one from the Materials Project"}, "ground_state": {"method": "r²SCAN", "program": "dft", "energy_above_hull_meV_per_atom": 0, "magnetic_order": "none"}, "notes_on_the_results": {"notes": ["The bands have a gap of 2.01 eV, against a gap of 2.01 eV without spin–orbit coupling.", "Within 0.3 eV of their top, the valence bands have maxima at Γ (one valley), at the zone-boundary point k = (0.5, 0.5, 0) (3 valleys, 0.11 eV lower) and at a point near k = (0.23, 0.53, 0.5) (one valley, 0.19 eV lower). Here k is in the reciprocal axes of the conventional cell. Valleys with a barrier of under 15 meV between them count as one.", "The highest power factor is sought among the dopings of 10¹⁷ to 10²¹ per cm³ that give the coefficient the carriers' own sign, and leave the Fermi level within 0.5 eV of the gap. At 900 K it is still rising at one of those limits."], "on_the_method": {"known_error": "In our only tests with gaps over 1 eV in r²SCAN, on three oxides and TiCoSb, whose gaps reach 2.2 eV, it fell short of all 14 measured coefficients, typically by a third."}}, "run_times": {"this_property": ["r²SCAN+SOC single point with band energies, 2 runs (22 atoms, 32 k-points): 30 s (bands at 23 k-points) and 54 s (bands at 85 k-points) on 16 vCPUs (AMD EPYC).", "BoltzTraP2, band interpolation and Boltzmann transport (22 atoms, 18 bands, 80 irreducible k-points): 5 s on 4 vCPUs (AMD EPYC).", "BoltzTraP2, band interpolation and search for valleys (22 atoms, 18 bands, 80 irreducible k-points): 2 s on 4 vCPUs (AMD EPYC).", "Together these used 23 vCPU-minutes."]}}